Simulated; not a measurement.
{"formula": "TlRe3Se4Cl2", "space_group": "P-1", "property": "spin–orbit splittings at the band edges", "method": {"name": "r²SCAN with spin–orbit coupling", "program": "dft", "known_error": "In our tests on 11 semiconductors with no atom heavier than tellurium, r²SCAN's split-off energies were typically 5% under the measured ones (in Carrier and Wei, arXiv:cond-mat/0403409), while its gaps are usually too narrow, and its spin splittings have had only one test against measurement (Sakano et al., arXiv:1205.3005)."}, "notes": ["The bands, and so the gap, were made self-consistent with spin–orbit coupling, with no atom moved.", "The crystal has an inversion, which with time reversal keeps every level twofold, so no band's spins are split.", "Coordinates of k are in the reciprocal axes of the conventional cell.", "The remaining notes are on the crystal's structure and ground state.", "The gap in r²SCAN+rVV10 is typically 20 to 30% too narrow, by our tests."], "structure": {"cell": {"a": 6.592, "b": 8.764, "c": 8.842, "alpha": 84.94, "beta": 82.5, "gamma": 68.87}, "sites": [["Tl", "2i", 0.2012, 0.1311, 0.4672], ["Re", "2i", 0.2757, 0.4204, 0.0244], ["Re", "2i", 0.3221, 0.6839, 0.1047], ["Re", "2i", 0.4068, 0.6032, 0.8158], ["Se", "2i", 0.0209, 0.7152, 0.942], ["Se", "2i", 0.2002, 0.4967, 0.3006], ["Se", "2i", 0.3628, 0.3423, 0.7505], ["Se", "2i", 0.4557, 0.8555, 0.8978], ["Cl", "2i", 0.0848, 0.9218, 0.2414], ["Cl", "2i", 0.2872, 0.7412, 0.5758]], "relaxed_in": "r²SCAN+rVV10", "starting_structure": "a calculated one from the Materials Project"}, "values": {"r²SCAN_gap_without_the_coupling_eV": 1.71, "r²SCAN_gap_with_the_coupling_eV": 1.62, "valence_top_at": "near k = (0.15, 0.29, 0.15)", "conduction_bottom_at": "near k = (0.48, 0.4, −0.17)", "valence_spin_splitting_meV": 0, "valence_spin_splitting_coefficient_α_eV_Å": 0, "conduction_spin_splitting_meV": 0, "conduction_spin_splitting_coefficient_α_eV_Å": 0}, "ground_state": {"method": "r²SCAN+rVV10", "program": "dft", "energy_above_hull_meV_per_atom": 0, "magnetic_order": "none"}, "notes_on_the_results": {"notes": ["Without the coupling, neither edge is a threefold level that lies clear of the other bands, so no split-off energy is given."]}, "run_times": {"this_property": ["r²SCAN single point (20 atoms, 24 k-points): 24 s on 4 vCPUs (AMD EPYC).", "r²SCAN single point (20 atoms, 90 k-points): 25 s on 16 vCPUs (AMD EPYC).", "r²SCAN single point with band energies, 3 runs (20 atoms, 24 k-points): from 10 s (bands at 15 k-points) to 29 s (bands at 118 k-points) on 16 vCPUs, summing to 65 s.", "r²SCAN+SOC single point with band energies (20 atoms, 24 k-points, with a search for the band edges over many further k-points): 30 s on 16 vCPUs (AMD EPYC).", "Together these used 34 vCPU-minutes."]}}